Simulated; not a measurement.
{"formula": "Y2Cu2Bi", "space_group": "P4/mbm", "property": "relaxed structure and formation energy", "method": {"name": "r²SCAN", "program": "dft", "known_error": "On compounds other than oxides and halides in our tests, it missed measured formation enthalpies by 0.06 eV per atom and volumes by 1.6% on average. Its competing phases and elements may have used any of our builds. Put on one zero, their energies agreed within 0.13 meV per atom in nine of ten, but about one magnetic run in fifty ended in another state."}, "notes": ["A learned potential took the relaxation's first steps, and DFT finished it. No distortion of lower symmetry was looked for, except any that an order of spins or orbitals brings, so the crystal may be unstable against one.", "The values with spin–orbit coupling rest on a further run, with no atom moved. All the others leave it out. In our tests on four compounds of Pb, formation energies lay 0.12 eV per atom below measured enthalpies on average without the coupling, and 0.03 below with it.", "The hull is built from a list of measured and predicted phases of these elements, in the same method. Most of those were relaxed by a learned potential and then loosely by DFT, which in a few left the potential's cell as it was.", "In our tests the cohesive energies of 22 transition metals missed by 0.4 eV per atom on average, and a compound carries its elements' errors in proportion.", "Without spin–orbit coupling, which lowers free atoms of Tl, Pb, Bi and Po, the cohesive energy is too high.", "The states at the Fermi level are averaged over about 0.1 eV.", "The formation energy is relative to hcp Y (ferromagnetic in r²SCAN, unlike the real metal; the moments lower that metal by about 40 meV per Y atom), fcc Cu and rhombohedral Bi.", "Our list of phases has no other structure of this formula, so none was compared."], "values": {"formation_energy_eV_per_atom": -0.476, "energy_above_hull_meV_per_atom": 122, "cohesive_energy_eV_per_atom": 4.14, "band_gap_eV": 0.0, "states_at_fermi_level_per_eV_per_atom": 0.43, "unenhanced_sommerfeld_coefficient_mJ_per_K2_per_mol_of_atoms": 1.01, "density_g_per_cm3": 7.77, "volume_Å3_per_atom": 21.96, "magnetic_order": "none", "formation_energy_with_spin_orbit_eV_per_atom": -0.454, "band_gap_with_spin_orbit_eV": 0.0, "states_at_fermi_level_with_spin_orbit_per_eV_per_atom": 0.43, "dimensions_of_bonding": 3, "is_polar": false, "nearest_neighbours_Å": {"Cu–Cu": 2.44, "Cu–Bi": 2.94, "Y–Cu": 2.96}, "neighbours": {"Y": "6 Cu (4 at 2.96 and 2 at 3.01 Å), 4 Bi at 3.40 Å and 1 Y at 3.52 Å", "Cu": "1 Cu at 2.44 Å, 2 Bi at 2.94 Å and 6 Y (4 at 2.96 and 2 at 3.01 Å)", "Bi": "4 Cu at 2.94 Å and 8 Y at 3.40 Å [distorted cuboctahedron]"}, "lowest_mixture_of_other_formulas": [{"formula": "YCu2", "space_group": "Imma", "share_of_atoms": 0.6, "formation_energy_eV_per_atom": -0.244, "structure_is_from": "the Materials Project"}, {"formula": "YBi", "space_group": "Fm-3m", "share_of_atoms": 0.4, "formation_energy_eV_per_atom": -1.128, "structure_is_from": "the Materials Project"}], "energy_above_that_mixture_meV_per_atom": 122}, "structure": {"cell": {"a": 7.335, "c": 4.081}, "sites": [["Y", "4g", 0.1699, 0.6699, 0], ["Cu", "4h", 0.3826, 0.8826, 0.5], ["Bi", "2b", 0, 0, 0.5]], "relaxed_in": "r²SCAN", "before_relaxation": {"source": "a calculated one from the Alexandria database", "space_group": "P4/mbm", "cell": {"a": 7.39, "c": 4.102}, "sites": [["Y", "4g", 0.1698, 0.6698, 0], ["Cu", "4h", 0.382, 0.882, 0.5], ["Bi", "2b", 0, 0, 0.5]]}}, "notes_on_the_results": {"notes": ["No lower state came from starting with parallel or opposed spins."]}, "run_times": {"relaxation_and_ground_state": ["The learned potential PET-MAD, first guess at the structure, which DFT may not use (10 atoms): 16 s on 4 vCPUs (AMD EPYC).", "r²SCAN single point, 9 runs (10 atoms): from 5 s (160 k-points, light settings) to 33 s (160 k-points, spin-polarised, light settings) on 4 vCPUs, summing to 2.4 min.", "r²SCAN single point, 3 runs (20 atoms, 96 k-points, spin-polarised, light settings): 12 to 21 s each on 16 vCPUs, summing to 49 s.", "r²SCAN relaxation, 2 runs (10 atoms, 5 steps): 7 s (225 k-points) and 10 s (384 k-points) on 16 vCPUs (AMD EPYC).", "r²SCAN single point with band energies (10 atoms, 192 k-points, bands at 128 k-points): 8 s on 16 vCPUs (AMD EPYC).", "r²SCAN single point with density of states (10 atoms, 108 k-points, 864-point k-mesh for the density of states): 28 s on 4 vCPUs (Intel Xeon).", "r²SCAN+SOC single point with density of states (10 atoms, 108 k-points, 864-point k-mesh for the density of states): 27 s on 16 vCPUs (Intel Xeon).", "Together these used 39 vCPU-minutes."]}}